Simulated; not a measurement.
{"material": "amorphous C₄₄H₂₅Si₁₉N₁₂ at 2.730 g/cm³", "family": "covalent amorphous films", "design": {"base": "C", "second": "H", "second_percent": 25, "third": "Si", "third_percent": 19, "fourth": "N", "fourth_percent": 12, "packing": 102}, "nominal_atomic_percent": {"C": 44.0, "H": 25.0, "N": 12.0, "Si": 19.0}, "method": "One cell of this glass, which learned potentials quenched from the melt and DFT then relaxed. One cell's values scatter about the glass's. Springs hindered gas molecules from forming while it was hot, and where there is Si they also hinder any O from bonding to C or H. The density is an input. So fast a quench leaves far more dangling bonds than a real film has, and the composition may really crystallise or unmix. VASP then calculated the cells in r²SCAN+rVV10 at one k-point, without spin. A cell counts as relaxed if no force is over 0.15 eV/Å. A learned potential proposes how the ions follow a strain or a field, and directions in which it slides are pinned. That can leave one cell's modulus a fifth too high. The moduli are Voigt's averages, an upper bound. Neighbours are counted within 0.4 Å of the sum of their covalent radii but not across four-membered rings, and their means are over the atoms other than hydrogen. The mean bond length averages each kind of bond's median, and leaves out bonds to hydrogen. The formation energy is from the elements' crystals and molecules, whose runs had their own cutoff and k-meshes, with no correction. The electrons' responses are plain r²SCAN's. The spectrum is of independent electrons on a finer mesh, with the empty bands raised by HSE06's shift. The index is at 633 nm, from ε∞ in a finite field, with that spectrum's dispersion. A defect's absorption can pull a cell's index below √ε∞.", "check_against_measurements": {"summary": "Against measurements on deposited films, at their measured densities, this method's mean error, and its root-mean-square error in a change, were: Young's modulus 15% high and 31% (9 cases, and 4 with no value); index 31% high and 76% (10 cases, and 7 with no value); dielectric constant κ 4% low and 23% (13 cases, and 1 with no value). Over amorphous materials of all sorts, they were 1% high and 2% for 50 bond lengths, and 1% high and 13% for 53 coordination numbers. The index did no better than predicting no change. No formation energy or thermal conductivity was compared.", "properties": {"Young's modulus": {"bar": "missed, with an error in a change of 31%, against a bar of 22% and 143% for predicting no change", "least_change_taken_as_resolved": "37%"}, "dielectric constant κ": {"bar": "missed, with an error in a change of 23%, against a bar of 15% and 40% for predicting no change", "least_change_taken_as_resolved": "27%"}, "mean bond length": {"bar": "missed, with an error in a change of 2.7% among films, against a bar of 2% and 22% for predicting no change", "least_change_taken_as_resolved": "4%"}, "mean coordination number": {"bar": "missed, with an error in a change of 13% (15% among films), against a bar of 10% and 69% for predicting no change", "least_change_taken_as_resolved": "17%"}}, "failed": {"refractive index": "an error in a change of 76%, against a bar of 3.5% and 18% for predicting no change"}}, "atoms_in_the_cell": {"C": 54, "H": 31, "N": 15, "Si": 23}, "density_g_per_cm3": 2.73, "youngs_modulus_gpa": 269.994, "mean_coordination": 3.685, "mean_bond_length_angstrom": 1.687, "formation_energy_ev_per_atom": -0.013, "pressure_gpa": 13.538, "bulk_modulus_gpa": 189.294, "shear_modulus_gpa": 106.947, "hse06_gap_between_levels_at_gamma_ev": 0.894, "failures": ["It gave no response to a field. Its ε∞ was very uneven or far too large, as a level in the gap can make it, and is left out."], "structure_from_the_learned_potential": {"cubic_cell_side_angstrom": 9.776, "positions_angstrom": {"C": [[1.477, 2.938, 8.758], [0.372, 1.965, 2.551], [4.858, 1.54, 3.901], [3.488, 8.833, 6.723], [0.054, 1.575, 4.834], [0.711, 4.603, 2.475], [4.008, 2.712, 4.396], [8.335, 7.03, 9.331], [9.535, 5.219, 1.431], [6.499, 3.449, 7.681], [1.342, 4.102, 5.246], [6.433, 9.089, 6.41], [8.296, 3.202, 4.149], [8.567, 0.721, 7.292], [9.155, 5.909, 8.856], [1.352, 0.823, 3.022], [1.227, 3.21, 2.212], [4.126, 2.75, 5.869], [1.631, 1.109, 6.926], [5.151, 1.01, 2.515], [4.991, 8.44, 4.447], [3.303, 9.679, 5.497], [2.053, 0.626, 5.568], [6.786, 3.828, 6.271], [6.937, 1.544, 5.567], [7.674, 2.874, 5.537], [9.55, 5.743, 7.523], [3.938, 0.506, 3.218], [8.938, 6.178, 4.497], [0.071, 2.56, 9.073], [5.766, 9.427, 5.192], [9.125, 3.53, 9.685], [0.71, 4.7, 7.525], [5.997, 0.29, 7.477], [9.02, 7.987, 0.59], [0.033, 4.877, 9.725], [5.872, 0.988, 4.837], [7.916, 9.263, 2.969], [7.278, 8.034, 3.598], [7.198, 2.342, 1.175], [8.035, 3.505, 0.82], [1.262, 0.935, 4.513], [3.701, 9.098, 4.127], [8.076, 6.773, 3.288], [3.424, 2.754, 7.024], [5.778, 7.931, 3.282], [1.275, 4.453, 8.865], [1.917, 2.625, 7.284], [0.952, 3.611, 6.602], [9.273, 2.169, 3.762], [7.247, 0.596, 6.661], [7.519, 1.098, 0.342], [2.733, 0.861, 2.38], [8.162, 4.591, 1.614]], "H": [[7.464, 2.125, 2.213], [1.723, 3.251, 4.696], [4.019, 0.703, 5.662], [5.197, 2.833, 6.036], [4.784, 7.587, 5.092], [2.162, 5.016, 9.07], [0.913, 9.639, 2.737], [7.53, 3.436, 3.437], [6.042, 0.421, 2.584], [2.995, 2.476, 4.1], [5.166, 0.889, 7.119], [3.899, 8.418, 0.435], [1.601, 3.117, 1.204], [9.6, 1.662, 1.663], [2.111, 3.133, 2.828], [5.415, 6.927, 3.147], [7.583, 0.4, 3.449], [8.244, 7.671, 8.436], [8.981, 9.248, 3.198], [2.974, 8.415, 3.699], [5.506, 8.433, 2.366], [2.75, 0.122, 1.574], [2.909, 1.798, 1.87], [7.38, 8.201, 4.666], [7.186, 2.669, 8.007], [4.367, 8.207, 6.675], [0.471, 0.3, 9.651], [2.175, 2.474, 9.461], [6.716, 4.301, 8.337], [2.212, 0.612, 7.691], [3.686, 9.459, 7.593]], "N": [[4.467, 3.706, 1.802], [3.255, 5.409, 3.703], [4.841, 1.71, 9.506], [6.273, 8.661, 0.341], [1.158, 7.316, 2.895], [4.253, 5.423, 6.212], [5.893, 5.963, 1.131], [5.807, 6.686, 8.139], [0.844, 8.4, 7.896], [2.996, 6.777, 8.333], [4.321, 4.531, 9.007], [9.557, 8.399, 5.556], [1.915, 6.852, 5.636], [3.048, 6.072, 1.164], [5.932, 4.922, 3.815]], "Si": [[4.334, 5.833, 7.876], [9.653, 4.565, 4.163], [5.303, 2.304, 1.275], [0.668, 7.333, 4.567], [2.101, 5.856, 2.552], [5.933, 5.3, 5.521], [9.276, 2.278, 6.42], [2.198, 7.659, 7.129], [9.428, 6.962, 2.031], [7.725, 9.219, 1.145], [6.914, 5.537, 2.526], [8.905, 1.1, 9.004], [2.839, 7.431, 0.149], [0.829, 8.529, 9.596], [6.478, 7.002, 9.673], [4.724, 3.002, 8.327], [4.436, 4.207, 3.434], [6.01, 0.38, 9.265], [6.644, 7.207, 6.685], [2.74, 5.395, 5.326], [4.433, 5.091, 0.817], [0.225, 9.534, 6.753], [8.777, 6.832, 6.219]]}}, "structure_relaxed_by_dft": {"cubic_cell_side_angstrom": 9.776, "positions_angstrom": {"C": [[1.444, 2.895, 8.769], [0.396, 1.952, 2.533], [4.835, 1.558, 3.906], [3.484, 8.813, 6.73], [0.051, 1.551, 4.812], [0.723, 4.594, 2.451], [3.991, 2.731, 4.404], [8.365, 7.082, 9.32], [9.561, 5.222, 1.419], [6.503, 3.42, 7.686], [1.346, 4.098, 5.253], [6.446, 9.136, 6.42], [8.316, 3.209, 4.125], [8.545, 0.788, 7.284], [9.16, 5.93, 8.856], [1.36, 0.802, 3.01], [1.241, 3.2, 2.194], [4.07, 2.755, 5.884], [1.611, 1.078, 6.924], [5.157, 1.03, 2.519], [5.01, 8.451, 4.442], [3.311, 9.678, 5.508], [2.061, 0.619, 5.56], [6.788, 3.809, 6.269], [6.924, 1.596, 5.551], [7.701, 2.896, 5.513], [9.492, 5.724, 7.512], [3.949, 0.515, 3.235], [8.932, 6.177, 4.489], [0.051, 2.492, 9.142], [5.771, 9.462, 5.184], [9.118, 3.498, 9.683], [0.606, 4.64, 7.519], [5.958, 0.342, 7.476], [8.988, 8.019, 0.615], [0.019, 4.861, 9.721], [5.855, 1.018, 4.833], [7.907, 9.289, 2.986], [7.287, 8.042, 3.599], [7.19, 2.356, 1.162], [8.027, 3.509, 0.828], [1.265, 0.906, 4.506], [3.72, 9.1, 4.137], [8.091, 6.79, 3.282], [3.364, 2.745, 7.036], [5.786, 7.948, 3.27], [1.229, 4.41, 8.848], [1.865, 2.584, 7.294], [0.904, 3.575, 6.587], [9.285, 2.157, 3.743], [7.224, 0.64, 6.673], [7.486, 1.106, 0.34], [2.746, 0.827, 2.389], [8.162, 4.597, 1.61]], "H": [[7.434, 2.128, 2.21], [1.723, 3.243, 4.706], [4.033, 0.692, 5.681], [5.127, 2.845, 6.07], [4.827, 7.588, 5.085], [2.112, 5.019, 8.964], [0.909, 9.626, 2.713], [7.552, 3.433, 3.4], [6.065, 0.464, 2.585], [2.988, 2.511, 4.064], [5.103, 0.897, 7.112], [3.738, 8.417, 0.331], [1.615, 3.125, 1.18], [9.621, 1.637, 1.646], [2.134, 3.122, 2.802], [5.41, 6.947, 3.125], [7.576, 0.417, 3.488], [8.254, 7.717, 8.416], [8.983, 9.271, 3.177], [3.002, 8.411, 3.693], [5.513, 8.463, 2.358], [2.798, 0.046, 1.627], [2.906, 1.741, 1.824], [7.386, 8.178, 4.676], [7.16, 2.612, 8.008], [4.355, 8.177, 6.648], [1.636, 0.111, 0.353], [2.18, 2.449, 9.45], [6.743, 4.261, 8.358], [2.197, 0.587, 7.694], [3.7, 9.41, 7.618]], "N": [[4.474, 3.731, 1.817], [3.249, 5.423, 3.707], [4.803, 1.728, 9.517], [6.252, 8.663, 0.31], [1.163, 7.306, 2.913], [4.249, 5.429, 6.209], [5.915, 5.972, 1.113], [5.806, 6.686, 8.113], [0.835, 8.403, 7.881], [2.948, 6.72, 8.313], [4.328, 4.54, 9.004], [9.526, 8.405, 5.554], [1.892, 6.834, 5.653], [3.056, 6.07, 1.158], [5.934, 4.953, 3.83]], "Si": [[4.318, 5.839, 7.875], [9.664, 4.566, 4.141], [5.299, 2.328, 1.273], [0.663, 7.34, 4.574], [2.109, 5.861, 2.538], [5.935, 5.286, 5.545], [9.241, 2.257, 6.383], [2.178, 7.651, 7.14], [9.447, 6.982, 2.009], [7.69, 9.25, 1.156], [6.918, 5.553, 2.53], [8.999, 0.911, 9.07], [2.651, 7.402, 0.123], [0.717, 8.842, 9.57], [6.479, 7.022, 9.652], [4.702, 2.999, 8.319], [4.438, 4.23, 3.446], [5.989, 0.406, 9.276], [6.627, 7.259, 6.691], [2.738, 5.394, 5.33], [4.435, 5.11, 0.816], [0.169, 9.545, 6.78], [8.747, 6.849, 6.196]]}}, "run_times": ["melt and quenches on learned NEPs in LAMMPS, and an anneal on PET-MAD-S 1.6, 6 runs (120 to 125 atoms): 10,136 to 10,728 s each on 4 vCPUs (AMD EPYC).", "r²SCAN+rVV10 relaxation in VASP, 6 runs (120 to 125 atoms): 452 to 1,100 s each on 16 vCPUs (AMD EPYC).", "r²SCAN response to a field in VASP, 2 runs (120 to 123 atoms): 921 to 1,303 s each on 16 vCPUs (AMD EPYC).", "r²SCAN+rVV10 force constants in VASP, 2 runs (120 to 123 atoms): 415 to 861 s each on 16 vCPUs (AMD EPYC, Intel Xeon).", "r²SCAN+rVV10 elastic constants in VASP, 6 runs (120 to 125 atoms): 557 to 1,098 s each on 16 vCPUs (AMD EPYC).", "HSE06 levels in VASP, 4 runs (120 to 123 atoms): 77 to 483 s each on 16 vCPUs (AMD EPYC).", "r²SCAN optical spectrum in VASP, 4 runs (120 to 123 atoms): 313 to 493 s each on 16 vCPUs (AMD EPYC).", "r²SCAN response to a field in VASP, with no result, 2 runs: 55 to 3,721 s each on 16 vCPUs (AMD EPYC)."]}